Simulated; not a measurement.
{"formula": "LaSnTe3", "space_group": "C2/m", "property": "relaxed structure and formation energy", "method": {"name": "r²SCAN+rVV10", "program": "dft"}, "notes": ["A learned potential took the relaxation's first steps, and DFT finished it. No distortion of lower symmetry was looked for, except any that an order of spins or orbitals brings, so the crystal may be unstable against one.", "The values with spin–orbit coupling rest on a further run, with no atom moved. All the others leave it out.", "The hull is built from a list of measured and predicted phases of these elements, in the same method. Most of those were relaxed by a learned potential and then loosely by DFT, which in a few left the potential's cell as it was.", "A label such as Te1 counts that element's sites, in the structure's order.", "The formation energy is relative to double hcp La, grey Sn and trigonal Te.", "Our list of phases has no other structure of this formula, so none was compared."], "caution": "Some of these results are doubtful; see the notes after them.", "values": {"formation_energy_eV_per_atom": -0.987, "energy_above_hull_meV_per_atom": 111, "cohesive_energy_eV_per_atom": 4.03, "band_gap_eV": 0.15, "gap_is_direct": false, "least_direct_gap_eV": 0.27, "density_g_per_cm3": 5.99, "volume_Å3_per_atom": 35.51, "magnetic_order": "none", "formation_energy_with_spin_orbit_eV_per_atom": -0.98, "band_gap_with_spin_orbit_eV": 0.11, "least_direct_gap_with_spin_orbit_eV": 0.25, "dimensions_of_bonding": 3, "is_polar": false, "nearest_neighbours_Å": {"Te–Te": 2.82, "Sn–Te": 2.84, "La–Te": 3.21}, "neighbours": {"La": "7 Te at 3.21 to 3.37 Å", "Sn": "5 Te (1 at 2.84, 2 at 3.08 and 2 at 3.56 Å) and 1 Sn at 3.37 Å", "Te1": "1 Te at 2.82 Å, 2 Sn at 3.08 Å and 1 La at 3.37 Å", "Te2": "3 La (1 at 3.24 and 2 at 3.28 Å) and 2 Sn at 3.56 Å", "Te3": "1 Sn at 2.84 Å and 3 La (2 at 3.21 and 1 at 3.30 Å)"}, "lowest_mixture_of_other_formulas": [{"formula": "LaTe2", "space_group": "P4bm", "share_of_atoms": 0.6, "formation_energy_eV_per_atom": -1.642, "structure_is_from": "the Materials Project"}, {"formula": "SnTe", "space_group": "Fm-3m", "share_of_atoms": 0.4, "formation_energy_eV_per_atom": -0.283, "structure_is_from": "the Materials Project"}], "energy_above_that_mixture_meV_per_atom": 111}, "structure": {"cell": {"a": 18.553, "b": 4.657, "c": 8.512, "beta": 105.06}, "sites": [["La", "4i", 0.2213, 0, 0.2481], ["Sn", "4i", 0.4577, 0, 0.2993], ["Te", "4i", 0.0336, 0, 0.1686], ["Te", "4i", 0.1611, 0, 0.5731], ["Te", "4i", 0.3375, 0, 0.0135]], "relaxed_in": "r²SCAN+rVV10", "before_relaxation": {"source": "a calculated one from the Alexandria database", "space_group": "C2/m", "cell": {"a": 18.693, "b": 4.723, "c": 8.529, "beta": 105.11}, "sites": [["La", "4i", 0.2219, 0, 0.2486], ["Sn", "4i", 0.4572, 0, 0.2985], ["Te", "4i", 0.0346, 0, 0.1702], ["Te", "4i", 0.162, 0, 0.5737], ["Te", "4i", 0.3362, 0, 0.0102]]}}, "notes_on_the_results": {"notes": ["With a gap as narrow as this crystal's, r²SCAN+rVV10 can put the wrong valley lowest, as it does in Ge.", "Through its 7 Te, La shares a face with 1 Sn, edges with 6 La, and corners with 8 Sn. Through its 5 Te, Sn shares a face with 1 La, edges with 2 Sn, and corners with 8 La.", "No moments survive from a start with parallel spins.", "The band gap is indirect, from the zone-boundary point k = (1, 0, −0.5) to the zone-boundary point k = (0, 0, 0.5). The least direct gap lies at the zone-boundary point k = (0, 0, 0.5). Here k is in the reciprocal axes of the conventional cell.", "Spin–orbit coupling changes the gap by at most a third, and on average narrows the direct gaps by under a third of the least one, so the bands are taken not to be inverted by it.", "In r²SCAN+rVV10, a gap as narrow as this crystal's is often half the real one, or less."], "on_the_method": {"known_error": "On compounds with a large volume per atom in our tests, it missed measured formation enthalpies by 0.06 eV per atom and volumes by 1.7% on average. Its competing phases and elements may have used any of our builds. Put on one zero, their energies agreed within 0.13 meV per atom in nine of ten, but about one magnetic run in fifty ended in another state."}}, "run_times": {"relaxation_and_ground_state": ["The learned potential PET-MAD, first guess at the structure, which DFT may not use (10 atoms): 13 s on 4 vCPUs (Intel Xeon).", "r²SCAN+rVV10 single point, 4 runs (10 atoms): from 10 s (36 k-points, light settings) to 18 s (24 k-points, spin-polarised) on 4 vCPUs (AMD EPYC), summing to 51 s.", "r²SCAN+rVV10 single point (10 atoms, 120 k-points): 10 s on 16 vCPUs (AMD EPYC).", "r²SCAN+rVV10 relaxation, 2 runs (10 atoms): 14 s (135 k-points, 2 steps) and 17 s (60 k-points, 7 steps) on 16 vCPUs (AMD EPYC).", "r²SCAN+rVV10 single point with band energies, 3 runs (10 atoms, 80 k-points): from 8 s (bands at 15 k-points) to 18 s (bands at 148 k-points) on 16 vCPUs (AMD EPYC), summing to 36 s.", "r²SCAN+rVV10+SOC single point with band energies, 2 runs (10 atoms, 36 k-points): 17 s (with a search for the band edges over many further k-points) and 22 s (bands at 12 k-points) on 16 vCPUs.", "Together these used 35 vCPU-minutes."]}}